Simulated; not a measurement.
{"formula": "SbSe2", "space_group": "R-3m", "property": "band gap", "method": {"name": "HSE06, without phonons or spin–orbit coupling", "program": "dft", "known_error": "In our tests HSE06 closed several narrow gaps, of up to 0.3 eV, and an optical one of 0.75 eV. A zero can also be false where the real crystal has a lower symmetry."}, "notes": ["The calculation keeps the crystal's symmetry, so it could miss a gap that needs orbitals or charges to order, or atoms to pair."], "values": {"band_gap_eV": 0.0, "band_gap_with_spin_orbit_eV": null}, "structure": {"cell": {"a": 3.844, "c": 37.536}, "sites": [["Sb", "3a", 0, 0, 0], ["Sb", "3b", 0, 0, 0.5], ["Se", "6c", 0, 0, 0.1222], ["Se", "6c", 0, 0, 0.2891]], "relaxed_in": "r²SCAN+rVV10", "starting_structure": "a calculated one from the Alexandria database"}, "ground_state": {"method": "r²SCAN+rVV10", "program": "dft", "energy_above_hull_meV_per_atom": 62, "band_gap_eV": 0.0, "band_gap_with_spin_orbit_eV": 0.0, "magnetic_order": "none"}, "notes_on_the_results": {"notes": ["HSE06 with spin–orbit coupling wasn't run, since so plain a metal would have no gap with it either.", "The remaining notes are on the crystal's structure and ground state.", "The crystal lies 62 meV per atom above another structure of this formula, one built by analogy with a form of BiSe₂, in space group C2/m."]}, "run_times": {"this_property": ["HSE06 single point with band energies (6 atoms, 98 k-points, bands at 7 k-points): 74 s on 16 vCPUs (AMD EPYC)."]}}